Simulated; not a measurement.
{"formula": "Li5SiN3", "space_group": "C2/c", "property": "relaxed structure and formation energy", "method": {"name": "r²SCAN", "program": "dft", "known_error": "On compounds other than oxides and halides in our tests, it missed measured formation enthalpies by 0.06 eV per atom and volumes by 1.6% on average. Its competing phases and elements may have used any of our builds. Put on one zero, their energies agreed within 0.13 meV per atom in nine of ten, but about one magnetic run in fifty ended in another state."}, "notes": ["The hull is built from a list of measured and predicted phases of these elements, in the same method. Most of those were relaxed by a learned potential and then loosely by DFT, which in a few left the potential's cell as it was.", "A label such as Li1 counts that element's sites, in the structure's order.", "The formation energy is relative to bcc Li, diamond Si and N₂ molecules.", "The gap in r²SCAN is typically 20 to 30% too narrow, by our tests."], "structure": {"cell": {"a": 10.752, "b": 4.692, "c": 6.31, "beta": 106.41}, "sites": [["Li", "4e", 0, 0.2875, 0.25], ["Li", "8f", 0.1579, 0.2552, 0.5499], ["Li", "8f", 0.1788, 0.2639, 0.1084], ["Si", "4e", 0, 0.7719, 0.25], ["N", "4a", 0, 0, 0], ["N", "8f", 0.1406, 0.4313, 0.8138]], "relaxed_in": "r²SCAN", "before_relaxation": {"source": "a guess, made by putting other elements into a known structure and scaling its cell", "space_group": "C2/c", "cell": {"a": 10.686, "b": 4.805, "c": 6.833, "beta": 108.42}, "sites": [["Li", "4e", 0, 0.2489, 0.25], ["Li", "8f", 0.1626, 0.2519, 0.5718], ["Li", "8f", 0.1665, 0.2542, 0.0881], ["Si", "4e", 0, 0.7375, 0.25], ["N", "4a", 0, 0, 0], ["N", "8f", 0.1571, 0.4714, 0.8239]]}}, "values": {"formation_energy_eV_per_atom": -0.794, "energy_above_hull_meV_per_atom": 102, "cohesive_energy_eV_per_atom": 3.79, "band_gap_eV": 2.92, "gap_is_direct": false, "least_direct_gap_eV": 3.04, "density_g_per_cm3": 2.28, "volume_Å3_per_atom": 8.48, "magnetic_order": "none", "dimensions_of_bonding": 3, "is_polar": false, "nearest_neighbours_Å": {"Si–N": 1.74, "Li–N": 1.91}, "neighbours": {"Li1": "4 N (2 at 1.96 and 2 at 2.08 Å) [LiN₄ tetrahedron, angles 95 to 117°]", "Li2": "3 N (1 at 1.91, 1 at 2.03 and 1 at 2.06 Å) [LiN₃, with angles of 96, 108 and 114°; 1 more N at 2.59 Å]", "Li3": "4 N at 1.95 to 2.23 Å [LiN₄, with angles of 90 to 120°]", "Si": "4 N (2 at 1.74 and 2 at 1.91 Å) [SiN₄ tetrahedron, angles 107 to 113°]", "N1": "2 Si at 1.91 Å and 6 Li (2 at 2.03, 2 at 2.08 and 2 at 2.23 Å) [NSi₂Li₆ cube]", "N2": "1 Si at 1.74 Å and 6 Li at 1.91 to 2.08 Å"}, "shortest_distances_of_other_pairs_Å": {"Li–Li": 2.16, "Li–Si": 2.27, "Si–Si": 3.81}, "lowest_mixture_of_other_formulas": [{"formula": "Li2SiN2", "space_group": "I-42d", "share_of_atoms": 0.556, "formation_energy_eV_per_atom": -1.118, "structure_is_from": "our own calculations"}, {"formula": "Li3N", "space_group": "P6/mmm", "share_of_atoms": 0.444, "formation_energy_eV_per_atom": -0.446, "structure_is_from": "the Materials Project"}], "energy_above_that_mixture_meV_per_atom": 25}, "measured": ["Measured on Li5SiN3 (cubic, Ia-3): density 2.23 g/cm³.", "Measured on Li5SiN3 (cubic, Ia-3): density 2.21 g/cm³ (X-ray)."], "notes_on_the_results": {"notes": ["DFT reaches this structure both by itself and after a learned potential has taken the relaxation's first steps. No distortion of lower symmetry was looked for, except any that an order of spins or orbitals brings, so the crystal may be unstable against one.", "Through its 4 N, Li1 shares edges with 4 Li and 2 Si, and corners with 12 Li (Li–N–Li 112 to 180°) and 2 Si. Through its 3 N, Li2 shares edges with 2 Li and 1 Si, and corners with 11 Li (Li–N–Li 71 to 180°) and 2 Si. Through its 4 N, Li3 shares edges with 3 Li and 1 Si, and corners with 14 Li (Li–N–Li 71 to 180°) and 3 Si. Through its 4 N, Si shares edges with 6 Li, and corners with 12 Li and 2 Si (Si–N–Si 180°).", "The crystal lies 102 meV per atom above another structure of this formula, one from our own calculations in space group C2/m. That structure has a formation energy of −0.896 eV per atom and 8.8 Å³ per atom, and is listed with 18 atoms in its primitive cell. On its own mesh of k-points, that structure's gap is 3.5 eV in r²SCAN.", "No moments survive from a start with parallel spins.", "The band gap is indirect, from a point near k = (0, 0.6, 0) to Γ. The least direct gap lies at Γ. Here k is in the reciprocal axes of the conventional cell."]}, "run_times": {"relaxation_and_ground_state": ["The learned potential PET-MAD, first guess at the structure, which DFT may not use (18 atoms): 9 s on 4 vCPUs (AMD EPYC).", "r²SCAN single point, 2 runs (18 atoms, 72 k-points, spin-polarised): 20 s each on 4 vCPUs (Intel Xeon).", "r²SCAN single point (18 atoms, 240 k-points): 9 s on 16 vCPUs (Intel Xeon).", "r²SCAN relaxation, 2 runs (18 atoms): 6 s (72 k-points, 5 steps) and 6 s (50 k-points, 2 steps) on 16 vCPUs (Intel Xeon).", "r²SCAN relaxation (18 atoms, 36 k-points, 7 steps): 10 s on 4 vCPUs (Intel Xeon).", "r²SCAN single point with band energies (18 atoms, 72 k-points, bands at 130 k-points): 7 s on 16 vCPUs (Intel Xeon).", "r²SCAN single point with band energies (18 atoms, 72 k-points, bands at 21 k-points): 8 s on 4 vCPUs (Intel Xeon).", "Together these used 12 vCPU-minutes."]}}